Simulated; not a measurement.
{"material": "amorphous Sb₈Se₉₂", "nominal_atomic_percent": {"Sb": 8.0, "Se": 92.0}, "how_its_cells_were_made": "A learned potential (a NEP) cooled 6 melts of about 100 atoms (starting temperature 1200 K) at 0.7 K/ps, under 0.3 GPa, and another, PET-MAD, annealed them. VASP, in r²SCAN+rVV10 without spin, then relaxed each glass's atoms and volume at 0 K. The melts were cooled under a load, which was chosen to bring six trial glasses near their measured densities. So fast a quench leaves more disorder than a real glass has, and the composition may really crystallise or unmix.", "cells": 6, "density": {"method": "The volume that VASP's r²SCAN+rVV10 gave after the learned potential's quench.", "known_error": "It was about 4% under the measured density in 32 chalcogenide glasses and films.", "g_per_cm3": 4.38}, "thermal_conductivity": {"method": "Calculated by the harmonic theory of Allen and Feldman, in r²SCAN+rVV10 without spin, by our plane-wave PAW DFT code. That relaxed each cell's atoms again at its volume, to 0.003 eV/Å, and found its force constants by perturbation theory, at 300 eV and Γ. They were interpolated to 4×4×4 wavevectors, with the long-ranged forces of the Born charges. Those forces are left out in cell 2, where the filled and empty levels at that k-point, which may be a defect's, lie within 0.5 eV, and the levels there are smeared by 0.05 eV. A mode's diffusivity sums its couplings to the others by the heat flux, and we gave that sum's delta function a Gaussian's standard deviation of 0.32 to 0.34 meV, which is four spacings of the lower half of the modes. The modes have Bose–Einstein statistics, and the structure is frozen at every temperature. Anharmonicity, the long free paths of sound waves, any electrons' heat and a film's interfaces are left out.", "known_error": "It usually reads low, and it failed its check on changes. For about 35 chalcogenide glasses and films at room temperature, it gave a median of about 0.75 of the measured value, and 0.6 to 1.15 for eight in ten. Most bulk selenides read about 0.7, as did Ge₂Sb₂Te₅, the best-measured film, while one laboratory's films and two Te-rich glasses mostly read high. It followed the changes among bulk Ge–Ga–Se glasses, but among like tellurides it did worse than assuming none. Other temperatures are unchecked, and many such glasses soften or crystallise below 600 K.", "numerical_tests": "In tests on about ten chalcogenide cells, another k-point moved the value at 300 K by up to 4%, and the recommended 500 eV by about 1% at most. Leaving out the Born charges' forces lowered it by 2 to 6%. VASP's force constants, with our own sum, gave 7% more in one cell. Twice the atoms moved GeSe₂'s by −1 ± 3%.", "cautions": ["Some of these results are doubtful; see the notes after them."], "at_300_k_w_per_m_k": 0.13, "its_standard_error_over_the_cells": 0.002, "by_cell_at_300_k_w_per_m_k": {"1": 0.127, "2": 0.13, "3": 0.138, "4": 0.131, "5": 0.126, "6": 0.129}, "thermal_diffusivity_at_300_k_mm2_per_s": 0.102, "by_temperature_w_per_m_k": {"100 K": 0.121, "150 K": 0.126, "200 K": 0.129, "250 K": 0.13, "300 K": 0.13, "400 K": 0.131, "500 K": 0.131, "600 K": 0.131}, "notes_on_the_results": {"cautions": ["In cells 4 and 6, some interpolated modes away from Γ are imaginary, and are left out."]}}, "minimum_thermal_conductivity": {"method": "Cahill and Pohl's formula, for comparison, with the speeds of sound from Voigt's averages of VASP's r²SCAN+rVV10 elastic constants. For those a learned potential proposed how the ions follow a strain.", "known_error": "It reads high. For about 35 chalcogenides, the value at 300 K was a median 1.3 times the measured one, and 1.1 to 2.1 for eight in ten. Such cells' Young's moduli average about 14% under the measured ones, so the speeds are probably a little low.", "longitudinal_and_transverse_speeds_km_per_s": [1.95, 1.03], "at_300_k_w_per_m_k": 0.22, "at_high_temperature_w_per_m_k": 0.22}, "thermodynamics": {"method": "Our harmonic sums over the same r²SCAN+rVV10 modes of our DFT code, at constant volume.", "known_error": "They weren't checked against measurements. They leave out anharmonicity, expansion, the glass transition and the configurational entropy.", "heat_capacity_j_per_g_k": {"100 K": 0.224, "150 K": 0.259, "200 K": 0.276, "250 K": 0.285, "300 K": 0.29, "400 K": 0.295, "500 K": 0.298, "600 K": 0.299}, "vibrational_entropy_at_300_k_j_per_k_and_mole_of_atoms": 45.2, "zero_point_energy_mev_per_atom": 23.4}, "vibrations": {"method": "Our sums over the same harmonic r²SCAN+rVV10 modes and Allen–Feldman diffusivities of our DFT code, with the cells pooled. A participation ratio is 1 where all atoms share a mode's energy equally.", "known_error": "They weren't checked against measurements. In four cells of various glasses, VASP's wavenumbers agreed within about 5 cm⁻¹ (root mean square). So small a cell describes the lowest band poorly, and overstates a localised mode's participation ratio.", "columns": ["per cent of the modes", "their mean diffusivity in mm²/s", "per cent of the conductivity at 300 K", "their mean participation ratio at Γ", "per cent of the infrared intensity at Γ, by the Born charges of cells 1, 3, 4, 5 and 6"], "by_wavenumber_per_cm": {"0 to 20": [4.3, 0.364, 16.1, 0.47, 0.6], "20 to 40": [12.0, 0.232, 28.3, 0.51, 2.1], "40 to 60": [12.7, 0.164, 21.2, 0.48, 4.2], "60 to 80": [11.1, 0.12, 13.5, 0.44, 5.6], "80 to 100": [9.9, 0.091, 9.0, 0.38, 7.0], "100 to 120": [8.7, 0.064, 5.6, 0.31, 7.6], "120 to 140": [5.6, 0.03, 1.7, 0.19, 4.8], "140 to 160": [1.7, 0.008, 0.1, 0.07, 3.8], "160 to 180": [1.1, 0.011, 0.1, 0.05, 9.8], "180 to 200": [3.8, 0.018, 0.6, 0.08, 20.3], "200 to 220": [6.4, 0.019, 1.2, 0.13, 13.9], "220 to 240": [6.6, 0.02, 1.2, 0.13, 8.6], "240 to 260": [7.4, 0.011, 0.8, 0.1, 5.4], "260 to 280": [7.7, 0.008, 0.6, 0.08, 4.5], "280 to 300": [0.8, 0.001, 0.0, 0.03, 1.0], "300 to 320": [0.1, 0.002, 0.0, 0.02, 0.7]}}, "run_times": ["r²SCAN+rVV10 relaxation, perturbation theory with a field and Allen–Feldman sums in our DFT code, 5 runs (100 atoms): 1,130 to 1,509 s each on 16 vCPUs (AMD EPYC).", "r²SCAN+rVV10 relaxation, perturbation theory and Allen–Feldman sums in our DFT code (100 atoms): 1,113 s on 16 vCPUs (AMD EPYC)."]}